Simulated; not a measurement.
{"material": "amorphous In₃₅Sn₃₅Ge₃₀ oxide", "nominal_atomic_percent": {"Ge": 10.62, "In": 12.39, "O": 64.6, "Sn": 12.39}, "how_its_cells_were_made": "The learned potential PET-MAD-S 1.6 cooled 6 melts of about 97 atoms (starting temperature 3500 to 4000 K) at 78 to 88 K/ps, with its pressure corrected to DFT's, to 45% of their starting temperature, and then to 300 K in a few ps. VASP, in r²SCAN+rVV10 without spin, then relaxed each glass's atoms and volume at 0 K. Springs kept the hot anions from pairing. So fast a quench leaves more disorder than a real glass has, and the composition may really crystallise or unmix.", "cell": "Number 3 of 6. One cell's values scatter about the glass's.", "atoms_in_the_cell": {"Ge": 10, "In": 12, "O": 62, "Sn": 12}, "structure": {"method": "A learned potential's quench, last relaxed in r²SCAN+rVV10 by our DFT code.", "cubic_cell_side_angstrom": 10.818, "positions_angstrom": {"Ge": [[1.95, 1.13, 10.07], [9.48, 9.8, 3.99], [7.0, 0.55, 2.14], [8.88, 5.23, 5.05], [3.68, 6.85, 4.02], [4.34, 3.98, 4.94], [8.31, 10.44, 10.38], [5.2, 4.64, 0.81], [4.37, 9.98, 0.56], [10.43, 5.86, 7.76]], "In": [[10.29, 1.79, 1.67], [4.22, 1.7, 2.12], [2.13, 4.43, 1.9], [2.71, 7.13, 0.42], [0.55, 7.06, 4.22], [6.27, 2.08, 9.78], [8.51, 7.05, 9.78], [2.7, 7.27, 7.29], [6.93, 7.11, 6.67], [3.72, 1.44, 7.17], [7.11, 3.25, 3.24], [1.81, 2.22, 4.38]], "O": [[6.07, 1.33, 3.56], [3.59, 0.75, 0.12], [3.56, 3.31, 3.48], [3.84, 3.48, 0.89], [2.7, 0.45, 3.23], [6.73, 7.49, 8.89], [4.73, 7.51, 7.59], [0.71, 8.33, 0.77], [1.36, 5.75, 7.59], [8.72, 6.23, 7.71], [4.66, 6.22, 0.12], [2.68, 2.28, 8.8], [2.37, 7.92, 9.32], [8.83, 4.53, 3.4], [7.54, 6.28, 4.95], [4.37, 8.43, 4.25], [7.57, 1.39, 6.16], [1.95, 0.75, 5.94], [0.43, 5.73, 2.56], [1.57, 8.89, 3.72], [8.4, 1.71, 2.61], [6.68, 9.28, 6.63], [7.72, 10.16, 3.83], [9.25, 9.07, 9.9], [3.18, 3.2, 5.99], [1.78, 5.24, 0.0], [1.3, 10.6, 9.06], [3.58, 5.08, 8.43], [10.33, 1.33, 7.72], [5.99, 3.4, 5.14], [6.23, 5.19, 7.38], [9.28, 1.07, 10.57], [1.05, 0.5, 0.73], [9.63, 8.1, 4.03], [10.65, 4.13, 8.39], [9.99, 10.62, 5.52], [10.75, 8.71, 7.66], [2.26, 9.13, 6.43], [5.14, 8.89, 10.34], [5.27, 10.53, 1.96], [6.25, 1.87, 1.01], [0.84, 2.6, 10.26], [3.14, 6.28, 2.44], [1.16, 2.72, 2.42], [9.53, 3.58, 0.57], [4.56, 0.24, 5.51], [6.04, 4.68, 2.29], [10.54, 6.67, 9.46], [10.4, 10.62, 2.73], [10.4, 5.8, 5.7], [6.96, 10.8, 9.32], [7.81, 10.11, 1.19], [5.46, 2.35, 7.91], [2.33, 6.61, 5.15], [6.06, 4.27, 10.12], [10.67, 2.63, 4.7], [4.73, 5.68, 4.81], [8.28, 6.41, 0.86], [8.61, 3.75, 6.04], [7.96, 2.85, 8.69], [3.13, 9.03, 1.34], [4.18, 10.63, 8.32]], "Sn": [[0.71, 10.41, 7.07], [6.49, 10.8, 5.25], [9.52, 1.8, 5.96], [5.58, 9.31, 8.43], [0.49, 8.6, 9.6], [3.06, 9.9, 4.76], [9.58, 5.25, 1.63], [1.35, 9.84, 1.99], [5.26, 5.91, 8.98], [1.9, 4.23, 9.07], [6.88, 3.35, 7.0], [9.8, 2.64, 9.41]]}}, "density": {"method": "The volume that VASP's r²SCAN+rVV10 gave after the learned potential's quench.", "known_error": "It was 4% from the measured density (root mean square) in 45 oxide glasses and dense films.", "g_per_cm3": 5.93}, "thermal_conductivity": {"method": "Calculated by the harmonic theory of Allen and Feldman, in r²SCAN+rVV10 without spin, by our plane-wave PAW DFT code. That relaxed the cell's atoms again at its volume, to 0.003 eV/Å, and found its force constants by perturbation theory, at 500 eV and Γ. They were interpolated to 4×4×4 wavevectors, with the long-ranged forces of the Born charges. A mode's diffusivity sums its couplings to the others by the heat flux, and we gave that sum's delta function a Gaussian's standard deviation of 1.1 meV, which is four spacings of the lower half of the modes. The modes have Bose–Einstein statistics, and the structure is frozen at every temperature. Anharmonicity, the long free paths of sound waves, any electrons' heat and a film's interfaces are left out.", "known_error": "It usually reads low, and it failed its check on films. For about 55 bulk oxide glasses at room temperature, it gave a median 0.8 of the measured value, and 0.65 to 1.1 for eight in ten. About a quarter of those were measured as diffusivities, which we multiplied by our own heat capacities. For 19 oxide and nitride films the median was 0.8 too, but that range was 0.5 to 1.6, and it predicted the changes between one laboratory's films no better than assuming none. In–Zn and In–Ga–Zn oxides read 0.45 to 0.75, and no oxide of Hf or Zr could be checked. Other temperatures are nearly unchecked, and the cold values can be much lower still, as Si₃N₄'s was at 100 K.", "at_300_k_w_per_m_k": 0.689, "along_x_y_and_z_at_300_k_w_per_m_k": [0.719, 0.662, 0.686], "by_temperature_w_per_m_k": {"100 K": 0.396, "150 K": 0.517, "200 K": 0.596, "250 K": 0.651, "300 K": 0.689, "400 K": 0.737, "500 K": 0.763, "600 K": 0.779}}, "dielectric_response": {"method": "Perturbation theory in r²SCAN+rVV10 by our DFT code, on a shifted 2×2×2 mesh, with the ions' part from the harmonic modes at Γ. One soft mode can dominate that part in a cell.", "known_error": "These weren't themselves checked against measurements. In 356 oxide cells both constants were a median 2% above those of a method in VASP, whose static constant erred by about 25% against measured oxides. That one was 1.6 to 1.8 times too high for five of nine films with much La or Zr, and only 0.4 to 0.6 of the four highest measured constants, those of Nb₂O₅, SrTa₂O₆, LaLuO₃ and a bismuth borate.", "electronic_dielectric_constant": 3.9, "static_dielectric_constant": 12.3, "mean_born_charges_e": {"Ge": 3.51, "In": 3.32, "O": -1.98, "Sn": 4.0}}, "run_times": ["r²SCAN+rVV10 relaxation, perturbation theory with a field and Allen–Feldman sums in our DFT code (96 atoms): 534 s on 16 vCPUs (AMD EPYC)."]}